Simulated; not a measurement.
{"formula": "Mn2TiSi", "space_group": "Fm-3m", "property": "Bader charges", "method": {"name": "r²SCAN, with Bader's analysis of the density", "program": "our DFT code", "known_error": "In our tests on over 100 crystals, our DFT code's and VASP's mean charges of an element differed by 0.01 e in the median, and by about 0.3 e at most, in perchlorates, where our DFT code's match a calculation with all the electrons."}, "notes": ["A Bader charge is not an oxidation state: in a salt it's usually smaller, and in an alloy it also counts how the atoms share the space.", "Our own script averages the atoms' charges, and gives any maximum of the density on a bond between two like atoms of a non-metal or metalloid to those atoms.", "Electrons between the atoms, as in an electride, count as an atom's unless the density has a maximum there.", "The remaining notes are on the crystal's structure and ground state.", "r²SCAN can give a metal moments that are too large, or that the real one lacks, and can choose the wrong order."], "values": {"mean_charges_e": {"Mn": -0.27, "Ti": 1.17, "Si": -0.63}, "mean_basin_volumes_Å3": {"Mn": 12.1, "Ti": 9.0, "Si": 14.3}}, "structure": {"cell": {"a": 5.75}, "sites": [["Mn", "8c", 0.25, 0.25, 0.25], ["Ti", "4a", 0, 0, 0], ["Si", "4b", 0.5, 0.5, 0.5]], "relaxed_in": "r²SCAN", "starting_structure": "a calculated one from the Open Quantum Materials Database"}, "ground_state": {"method": "r²SCAN", "program": "our DFT code", "energy_above_hull_meV_per_atom": 90, "magnetic_order": "ferrimagnetic"}, "run_times": {"this_property": ["Our DFT code, r²SCAN single point with Bader charges (4 atoms, 16×16×16 k-mesh, spin-polarised): 33 s on 4 vCPUs (Intel Xeon)."]}}